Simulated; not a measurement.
{"formula": "Sr5La5CuNi4O20", "space_group": "P1", "property": "magnetic ground state among collinear orders", "method": {"name": "r²SCAN+U (U = 3 eV on Cu and 2.4 eV on Ni)", "program": "dft", "known_error": "On oxides and halides with a U in our tests, it told rightly whether a magnet has a net moment or is an antiferromagnet in 158 of 184, missed measured ordered moments by 0.3 μB on average, and gave an order to 10 of 11 that really have none. Its competing phases and elements may have used any of our builds. Put on one zero, their energies agreed within 0.13 meV per atom in nine of ten, but about one magnetic run in fifty ended in another state."}, "notes": ["The moments are spins alone, and a site's is that within a sphere whose radius is about 0.4 of its atom's shortest bond.", "A label such as Ni1 counts that element's sites, in the structure's order."], "caution": "Some of these results are doubtful; see the notes after them.", "values": {"magnetic_order": "ferrimagnetic", "kind_of_order_is_decided_in_this_method": false, "net_moment_μB_per_formula_unit": 2.0, "magnetisation_T": 0.051, "site_moments_μB": {"Cu": -0.83, "Ni1": 0.72, "Ni2": 1.08, "Ni3": 1.18, "Ni4": 1.29, "O1": -0.07, "O2": -0.04, "O3": -0.04, "O5": -0.18, "O6": -0.15, "O7": -0.04, "O8": -0.06, "O9": -0.06, "O10": -0.06, "O11": -0.07, "O12": -0.11, "O13": -0.07, "O14": -0.08, "O15": -0.06, "O16": -0.05, "O17": -0.1, "O18": -0.13, "O19": -0.1, "O20": -0.13}, "list_of_orders": [{"order": "the ground state's order (spins opposed in none of the Ni2–Ni4 pairs at 3.84 Å, none of the Ni1–Ni4 pairs at 3.84 Å, all of the Cu–Ni1 pairs at 3.84 Å, all of the Cu–Ni3 pairs at 3.85 Å, all of the Cu–Ni2 pairs at 3.85 Å and none of the Ni1–Ni2 pairs at 6.72 Å)", "energy_meV_per_magnetic_atom": 0}, {"order": "spins opposed in none of the Ni2–Ni4 pairs at 3.84 Å, none of the Ni1–Ni4 pairs at 3.84 Å, all of the Cu–Ni1 pairs at 3.84 Å, all of the Cu–Ni3 pairs at 3.85 Å, all of the Cu–Ni2 pairs at 3.85 Å and all of the Ni1–Ni2 pairs at 6.72 Å", "energy_meV_per_magnetic_atom": 0.1}, {"order": "spins opposed in none of the Ni2–Ni4 pairs at 3.84 Å, all of the Ni1–Ni4 pairs at 3.84 Å, none of the Cu–Ni1 pairs at 3.84 Å, none of the Cu–Ni3 pairs at 3.85 Å, all of the Cu–Ni2 pairs at 3.85 Å and all of the Ni1–Ni2 pairs at 6.72 Å", "energy_meV_per_magnetic_atom": 28}]}, "structure": {"cell": {"a": 6.768, "b": 8.589, "c": 8.583, "alpha": 90.05, "beta": 67.53, "gamma": 82.69}, "sites": [["Sr", "1a", 0, 0, 0], ["Sr", "1a", -0.001, 0.5992, 0.8026], ["Sr", "1a", 0.0001, 0.2, 0.6033], ["Sr", "1a", 0.0004, 0.3998, 0.2001], ["Sr", "1a", 0.4317, 0.8562, 0.5716], ["La", "1a", 0.4406, 0.2562, 0.7681], ["La", "1a", 0.4429, 0.0553, 0.171], ["La", "1a", 0.4434, 0.4572, 0.3705], ["La", "1a", 0.4444, 0.6549, 0.9673], ["La", "1a", 0.9889, 0.8005, 0.4049], ["Cu", "1a", 0.7245, 0.728, 0.1842], ["Ni", "1a", 0.7183, 0.9277, 0.7856], ["Ni", "1a", 0.7264, 0.3264, 0.9837], ["Ni", "1a", 0.7247, 0.1286, 0.3846], ["Ni", "1a", 0.7251, 0.5266, 0.5846], ["O", "1a", 0.032, 0.8943, 0.6834], ["O", "1a", 0.0548, 0.2914, 0.8856], ["O", "1a", 0.0563, 0.0861, 0.2892], ["O", "1a", 0.0598, 0.5052, 0.4806], ["O", "1a", 0.0616, 0.6962, 0.0895], ["O", "1a", 0.3749, 0.7626, 0.2822], ["O", "1a", 0.3945, 0.5485, 0.6875], ["O", "1a", 0.3974, 0.1727, 0.4816], ["O", "1a", 0.3986, 0.3574, 0.0813], ["O", "1a", 0.4002, 0.9614, 0.8873], ["O", "1a", 0.7107, 0.8314, 0.9844], ["O", "1a", 0.7103, 0.5292, 0.088], ["O", "1a", 0.7098, 0.1238, 0.8862], ["O", "1a", 0.7152, 0.4245, 0.791], ["O", "1a", 0.7137, 0.2304, 0.1838], ["O", "1a", 0.7107, 0.7306, 0.6895], ["O", "1a", 0.7109, 0.0274, 0.5916], ["O", "1a", 0.7202, 0.3269, 0.4859], ["O", "1a", 0.7138, 0.9323, 0.2887], ["O", "1a", 0.7139, 0.6286, 0.388]], "relaxed_in": "r²SCAN+U (U = 3 eV on Cu and 2.4 eV on Ni)", "starting_structure": "a calculated one from the Materials Project"}, "ground_state": {"method": "r²SCAN+U", "program": "dft", "energy_above_hull_meV_per_atom": 2}, "notes_on_the_results": {"notes": ["By their coarse meshes of k-points, the list's energies can be several meV off.", "The magnetic order is undecided, since the lowest states are too close to rank with confidence. One of them has opposed spins and no net moment, and the values are for another. Spins are parallel out to 3.82 Å, and opposed in all of the Cu–Ni1 pairs at 3.84 Å and in none of the Ni1–Ni3 pairs at 3.84 Å. The pairs that O bridges at over 140° are Ni–O–Ni at 3.84 Å (175 to 178°), all parallel; and Cu–O–Ni at 3.85 Å (174 to 176°), all opposed.", "This is the lowest state found from 41 collinear starts. The list's distances and energies, per Cu or Ni atom, are from rougher runs with fewer k-points, on the structure relaxed from parallel spins. Some spins of a parallel start turned over by themselves, so there is no relaxed parallel state to compare with. One of the rougher runs did end with its spins parallel (0.3 μB on Cu), at +82 on the list's scale. The gap depends on the order: in r²SCAN+U and on the same k-points, another state, with opposed spins and no net moment, has a gap of 0.30 eV. The list leaves out further states, from +28 up.", "The electrons with a U may settle in several states, and this is the lowest that a search found in this cell. A run that starts from free atoms' orbitals, with high parallel spins, ends instead in another metallic state. That lies 7 meV per atom above the lowest state that a search of the orbitals finds, with both on a starting guess that a learned potential had relaxed and DFT hadn't.", "It is a half-metal, with its gap in the minority spin.", "The crystal comes out as a metal with its U, which suits insulators: a U favours moments, and an order of charges or orbitals that would open a gap can be missed."]}}